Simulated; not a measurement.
{"formula": "AgTe2F9", "space_group": "P-1", "property": "band gap under pressure", "method": {"name": "r²SCAN, from cells of slightly less and more volume with the shape and atoms relaxed, at 0 K", "program": "dft", "known_error": "In our tests of r²SCAN on nine mostly stiff crystals without moments, the gap's dE/d ln V was on average 1.0 eV from the measured one and its dE/dP 7 meV per GPa, though a soft crystal's error per GPa can be many times that."}, "notes": ["The slopes leave out spin–orbit coupling, which can change them.", "The remaining notes are on the crystal's structure and ground state.", "r²SCAN puts Cu's and Ag's filled d levels too high, so such a compound's gap is typically 1 to 2 eV too narrow, and can close.", "With spin–orbit coupling a gap in r²SCAN is usually too narrow, so it needn't be nearer the real one than the gap without."], "caution": "Some of these results are doubtful; see the notes after them.", "values": {"gap_slope_with_pressure_meV_per_GPa": null, "gap_slope_with_log_volume_eV": 0.57, "least_direct_gap_slope_with_log_volume_eV": 0.18, "hydrostatic_bulk_modulus_GPa": null}, "structure": {"cell": {"a": 4.638, "b": 9.09, "c": 9.272, "alpha": 110.75, "beta": 95.39, "gamma": 97.08}, "sites": [["Ag", "2i", 0.1264, 0.2481, 0.0476], ["Te", "2i", 0.1461, 0.424, 0.6968], ["Te", "2i", 0.3837, 0.9634, 0.6948], ["F", "2i", 0.0491, 0.4078, 0.3356], ["F", "2i", 0.1405, 0.5647, 0.1701], ["F", "2i", 0.1617, 0.9642, 0.8689], ["F", "2i", 0.2013, 0.7304, 0.4512], ["F", "2i", 0.2235, 0.2529, 0.7801], ["F", "2i", 0.2763, 0.0513, 0.4203], ["F", "2i", 0.3401, 0.8876, 0.1414], ["F", "2i", 0.3603, 0.5907, 0.8884], ["F", "2i", 0.478, 0.2049, 0.2636]], "relaxed_in": "r²SCAN", "starting_structure": "a guess, made by putting other elements into another crystal's structure, and relaxing or resizing it with learned potentials"}, "ground_state": {"method": "r²SCAN", "program": "dft", "energy_above_hull_meV_per_atom": 0, "band_gap_eV": 4.13, "band_gap_with_spin_orbit_eV": 3.9, "magnetic_order": "none"}, "notes_on_the_results": {"notes": ["With 2% less and more volume (steps of 0.02 in ln V), and the shape and atoms relaxed, the pressure changes by +0.58 and −0.49 GPa, which is a bulk modulus of 26.7 GPa. Each 1% of volume changes a by 0.56%, b by 0.32% and c by 0.26%, and the angles too. Since layers, chains and molecules are too easily squeezed without dispersion forces, that modulus can't be trusted, and nor can a slope per GPa, so neither counts as a result.", "The r²SCAN gap changes by −11 meV when squeezed and by +11 meV when stretched, so dE/d ln V is 0.57 eV and dE/dP is −21.2 meV per GPa.", "The least direct gap changes by −3 meV when squeezed and by +4 meV when stretched, so its dE/d ln V is 0.18 eV and its dE/dP is −6.6 meV per GPa.", "A slope of under 1 eV in the volume is within the method's error, so even its sign is unsure."]}, "run_times": {"this_property": ["r²SCAN relaxation in a fixed cell, 11 runs (24 atoms, 128 k-points): from 27 s (1 step) to 3.3 min (8 steps) on 16 vCPUs (Intel Xeon), summing to 15 min.", "r²SCAN single point with band energies, 3 runs (24 atoms, 36 k-points): from 19 s (bands at 79 k-points) to 22 s (bands at 76 k-points) on 16 vCPUs (Intel Xeon), summing to 62 s.", "Together these used 4.4 vCPU-hours."]}}